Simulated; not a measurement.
{"formula": "Sc2Rh3O8", "space_group": "C2/m", "property": "electric field gradients and quadrupole couplings", "method": {"name": "r²SCAN", "program": "dft", "known_error": "In our tests on 74 crystals, none a known magnet or with a U, 83 quadrupole couplings lay typically 10% from the measured ones, but small ones can be far off, and in four salts with nearly degenerate d orbitals Fe's Mössbauer splittings were mostly 1.6 to 3 times too large."}, "notes": ["The gradients are for atoms at rest. Vzz is the tensor's principal value of largest size. A coupling is the size of eQVzz/h, for the isotope's tabulated quadrupole moment Q (Stone, IAEA, INDC(NDS)-0833, 2021). A site's number counts its element's sites in the structure's order.", "The gradients are those of the magnetic state, whose order, uneven filling of the orbitals or slight distortion can give a site a gradient or an asymmetry that the structure's symmetry forbids. Where it makes a site's atoms differ, the largest is given. An NQR line leaves out the hyperfine field of that order, which would split it.", "The remaining notes are on the crystal's structure and ground state.", "Without a U, r²SCAN can turn an insulating oxide or halide with moments into a metal.", "r²SCAN can give a metal moments that are too large, or that the real one lacks, and can choose the wrong order."], "values": {"sites": {"Sc": {"Vzz_1e21_V_per_m2": -3.69, "asymmetry": 0.31, "Vzz_axis": "at 32° to its shortest bond (to O)", "isotope": "45Sc", "quadrupole_coupling_size_MHz": 19.6, "highest_NQR_line_MHz": 4.16}, "Rh1": {"Vzz_1e21_V_per_m2": 4.85, "asymmetry": 0.28}, "Rh2": {"Vzz_1e21_V_per_m2": 4.86, "asymmetry": 0.44}, "O1": {"Vzz_1e21_V_per_m2": -3.03, "asymmetry": 0.25, "isotope": "17O", "quadrupole_coupling_size_MHz": 1.88, "highest_NQR_line_MHz": 0.556}, "O2": {"Vzz_1e21_V_per_m2": -8.69, "asymmetry": 0.2, "isotope": "17O", "quadrupole_coupling_size_MHz": 5.38, "highest_NQR_line_MHz": 1.6}, "O3": {"Vzz_1e21_V_per_m2": -7.24, "asymmetry": 0.33, "isotope": "17O", "quadrupole_coupling_size_MHz": 4.48, "highest_NQR_line_MHz": 1.32}}}, "structure": {"cell": {"a": 10.533, "b": 5.937, "c": 5.05, "beta": 109.85}, "sites": [["Sc", "4i", 0.2746, 0, 0.8426], ["Rh", "2a", 0, 0, 0], ["Rh", "4h", 0, 0.2593, 0.5], ["O", "4i", 0.1063, 0, 0.4199], ["O", "4i", 0.3892, 0, 0.5897], ["O", "8j", 0.1226, 0.2309, 0.9064]], "relaxed_in": "r²SCAN", "starting_structure": "a calculated one from the Alexandria database"}, "ground_state": {"method": "r²SCAN", "program": "dft", "energy_above_hull_meV_per_atom": 73, "magnetic_order": "ferromagnetic"}, "notes_on_the_results": {"notes": ["At Rh1, Rh2, O1, O2 and O3, a coarser mesh of k-points may change the gradient by up to a quarter, or by 0.04 × 10²¹ V/m² where it is small."]}, "run_times": {"this_property": ["r²SCAN single point with electric field gradients, 2 runs (13 atoms, spin-polarised): 54 s (675 k-points) and 78 s (1,404 k-points) on 16 vCPUs (AMD EPYC)."]}}